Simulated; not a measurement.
{"formula": "TlCrS2", "space_group": "R3m", "property": "orbital make-up of the electronic states", "method": {"name": "r²SCAN, with Löwdin's projections of the states", "program": "our DFT code", "known_error": "In our tests on 61 crystals, our DFT code and VASP agreed within 0.05 eV on a centre and 1 point on a share nine times in ten, but another choice of orbitals often changes a share by 10 to 60% of itself, and typically moves a centre by 0.1 eV, or by 0.3 for an early metal's d and 0.7 for a metal's p."}, "notes": ["Our DFT code projects the states on free atoms' orbitals, made orthogonal by Löwdin's method, and our own script averages over energy, so counts and shares are approximate.", "A shell's centre is the mean energy of the middle 80% of its filled states, over all its element's atoms, and its marks are the means around their 10% and 90% points. Its count includes its share of the bonds, so a formally empty shell has one too.", "Energies are from the valence-band top, and states are counted down to −17 eV. A shell may have gaps between its marks, so its centre is a mean and needn't be a level. Weight in a distant band can pull a mark far out, and the centre too.", "The shares of the highest filled and the lowest empty state are means over any states that are degenerate with them. Those within 0.3 eV can differ, since a flatter band nearby can outweigh that state.", "The rest of the states lies in shells that aren't named, such as most elements' outer s, or in no orbital, as between the atoms. Most metals' empty p shells aren't projected on, so their neighbours' counts and shares take in part of that weight.", "These states are calculated without spin–orbit coupling, which would split Tl 6p, and could mix or swap the make-up of the band edges.", "The remaining notes are on the crystal's structure and ground state.", "r²SCAN can choose the wrong magnetic order, or give one to a crystal that really has none."], "caution": "The crystal's structure or ground state is in some doubt; see the notes after the results.", "structure": {"cell": {"a": 3.598, "c": 22.183}, "sites": [["Tl", "3a", 0, 0, 0], ["Cr", "3a", 0, 0, 0.167], ["S", "3a", 0, 0, 0.5575], ["S", "3a", 0, 0, 0.7757]], "relaxed_in": "r²SCAN", "starting_structure": "a measured one from the Crystallography Open Database"}, "values": {"filled_shells": {"Tl 6s": {"electrons_per_atom": 1.8, "centre_eV": -5.39, "lower_mark_eV": -7.6, "upper_mark_eV": -2.1}, "Tl 6p": {"electrons_per_atom": 1.0, "centre_eV": null, "lower_mark_eV": null, "upper_mark_eV": -2.1}, "Cr 3d": {"electrons_per_atom": 4.7, "centre_eV": -2.56, "lower_mark_eV": -5.6, "upper_mark_eV": -1.2}, "S 3p": {"electrons_per_atom": 4.7, "centre_eV": -3.24, "lower_mark_eV": -5.4, "upper_mark_eV": -1.3}}, "shares_within_0.3_eV_of_the_valence_band_top_percent": {"S 3p": 77, "Tl 6s": 11, "Cr 3d": 9, "the rest": 2}, "shares_within_0.3_eV_of_the_conduction_band_bottom_percent": {"Tl 6p": 52, "Cr 3d": 26, "S 3p": 11, "Tl 6s": 1, "the rest": 10}, "shares_of_the_highest_filled_state_percent": {"S 3p": 85, "Tl 6s": 14, "the rest": 1}, "shares_of_the_lowest_empty_state_percent": {"Tl 6p": 55, "Cr 3d": 30, "S 3p": 6, "the rest": 9}, "other_spins_edge_below_the_valence_band_top_eV": 0.08, "other_spins_edge_above_the_conduction_band_bottom_eV": 0.25, "top_and_bottom_have_opposite_spins": false}, "ground_state": {"method": "r²SCAN", "program": "our DFT code", "energy_above_hull_meV_per_atom": 10, "magnetic_order": "ferromagnetic", "kind_of_order_is_decided_in_this_method": false}, "notes_on_the_results": {"notes": ["Part of Tl 6p lies far down, among the s bands, which pull its lower mark down to −13.2 eV, and can pull its centre too, which comes out at −6.02 eV, so neither is given as a value.", "The remaining notes are on the crystal's structure and ground state.", "The magnetic order is undecided, since the lowest states are too close to rank with confidence.", "The gap depends on the order: in r²SCAN and on the same k-points, another state, with opposed spins and no net moment, has a gap that is 0.21 eV wider.", "Calculated moments can open a gap as narrow as this crystal's in one that is really a metal, as r²SCAN's do in TaSe₂, though a real gap may also be wider."]}, "run_times": {"this_property": ["Our DFT code, r²SCAN single point with density of states (4 atoms, 10×10×10 k-mesh, 18×18×18 k-mesh for the density of states, spin-polarised): 25 s on 16 vCPUs (AMD EPYC)."]}}